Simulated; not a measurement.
{"formula": "BaTe2O6", "space_group": "Cmcm", "property": "point defect", "of": {"defect": "Cl on O's site", "site": ["O", "4c", 0, 0.7272, 0.25]}, "method": {"name": "r²SCAN supercell at one k-point, searched from several starting structures in PBEsol, relaxed in VASP, given its energies by single points in our DFT code, corrected for its size, and set against HSE06's band edges", "program": "VASP 6.6.1 for the supercells' structures, with our DFT code for their energies, our DFT code for the band edges and the permittivity, and pydefect 0.10.1 for the correction", "known_error": "Twenty donors' levels were 0.15 eV from measured ones on average, but the seven deeper than 0.1 eV were 0.4 off and the worst 1.4; formation energies were 0.5 eV off for Schottky and Frenkel pairs, nearly all in halides, and a like calculation of neutral oxygen vacancies was 0.8 eV off. All those tests but the oxygen vacancies' had VASP's energies for the supercells, and not our DFT code's. The cells weren't relaxed again in our DFT code, which would usually change the energies only slightly."}, "notes": ["The remaining notes are on the crystal's structure and ground state.", "The gap in r²SCAN is typically 20 to 30% too narrow, by our tests."], "caution": "Some of these results are doubtful; see the notes after them.", "structure": {"cell": {"a": 5.598, "b": 12.87, "c": 7.363}, "sites": [["Ba", "4c", 0, 0.2796, 0.25], ["Te", "4a", 0, 0, 0], ["Te", "4c", 0, 0.5852, 0.25], ["O", "4c", 0, 0.7272, 0.25], ["O", "4c", 0, 0.953, 0.25], ["O", "16h", 0.2362, 0.1051, 0.0449]], "relaxed_in": "r²SCAN", "starting_structure": "a calculated one from the Materials Project"}, "values": {"host_band_gap_eV": 3.33, "stable_charges": null, "transition_levels": [{"charges": "+1/0", "above_valence_band_eV": null, "below_conduction_band_eV": null}, {"charges": "0/-1", "above_valence_band_eV": null, "below_conduction_band_eV": null}], "formation_energy_with_fermi_level_at_valence_band_top_eV": {"+1": -0.84, "0": null, "-1": 4.42}, "formation_energy_with_fermi_level_in_mid_gap_eV": null, "growth_for_these_energies": {"favours_the_defect": "most", "chemical_potentials_from_elements_at_0_K_eV": {"Cl": -1.2, "O": -1.14}, "in_equilibrium_with": ["Cl₂ gas at 1000 K and 1 bar", "solid BaTe₃O₇ from the Materials Project", "solid Ba₃(Te₂O₅)(TeO₃)Cl₂ (structure by analogy)"]}, "unpaired_electrons": {"+1": 0, "0": 1, "-1": 0}}, "ground_state": {"method": "r²SCAN", "program": "our DFT code", "energy_above_hull_meV_per_atom": 0, "magnetic_order": "none"}, "notes_on_the_results": {"notes": ["Charges from +1 to −1 were calculated, in a supercell of 72 atoms whose images lie 10.2 Å apart. There, at one mean-value k-point, away from Γ, VASP relaxed eleven defect structures with PBEsol, and then, with r²SCAN, the best at each charge that the defect held. A relaxation stops, often at its first step in the second functional, once it is predicted to gain under 4 meV more in the first or 8 meV in the second, and that gain is counted. One that runs out of steps may have up to 50 meV left. The size correction (after Kumagai and Oba) uses a static permittivity of 10 to 38 by axis. Of three sites it is on the one that is lowest at a charge of +1, by 1.22 and 2.20 eV in PBEsol. Its other charges were started only there, and on another site its levels may differ.", "Aligned by the mean electrostatic potential, HSE06's valence-band top lies 0.57 eV below r²SCAN's, and its conduction-band bottom 0.30 eV above r²SCAN's, whose gap is 2.46 eV with the supercell's settings. These values leave out spin–orbit coupling, which hardly changes the ground state's gap. Unless it is said below, a deep level stays put while those edges move, so its depth changes by that edge's shift.", "The formation energies and levels are from single points in our DFT code with r²SCAN, at the same k-point, on the structures that VASP relaxed: the perfect cell's and the defect's at charges of +1 and −1, and also as the trapped electron distorts it. The elements' energies are our DFT code's too, as the chemical potentials are. The structures, the spins, the orbitals that decide which states count and the relaxation that follows a capture are VASP's. So are r²SCAN's own gap and band edges above.", "The charges' crossing (+1/−1) lies 2.63 eV above the valence-band top.", "At a charge of +1, it has 1 Te at 2.36 Å and 5 O at 2.69 to 2.79 Å, where O had 1 Te at 1.83 Å and 4 O at 2.63 Å, and lies 0.3 Å off the site. At a charge of −1, it has 1 Te at 2.41 Å and 5 O at 2.68 to 2.89 Å, where O had 1 Te at 1.83 Å and 4 O at 2.63 Å, and lies 0.4 Å off the site. At a charge of 0 the defect has the localised electron. 24% of its orbital is on one Te, with 45% in all on five O nearby. The Te's 6 bonds to O, of 1.92 Å, lengthen by between 0.06 and 0.13 Å.", "The following capture's numbers are only for information, and aren't settled, since the energy of one of its two charges isn't. At a charge of 0 the defect can capture a hole from the valence-band top, which frees 2.56 eV. The atoms then move, by 2.2 amu^½ Å in mass-weighted distance, and give 1.20 eV to phonons, so the emission peaks at 1.36 eV. Of that relaxation, 0.35 eV is the correction for the cell's size, mostly for the ions' polarisation beyond it. The motion and its forces are only those within the cell. By the forces that set off that motion, the phonons' mean energy is 71 meV, and so the Huang–Rhys factor is 17. That makes the band 0.69 eV wide at half its height in the cold, and 0.73 eV at 300 K. The two states' parabolas cross 0.38 eV up, which is the classical barrier to capture without light. Any error in HSE06's gap passes into these energies.", "At a charge of 0 the electron is loosely trapped. In our tests such ones came out up to 1.1 eV deeper than in HSE06, so that charge's energy and levels aren't settled. That charge may be the lowest in mid-gap, so the energy there isn't settled.", "These numbers aren't settled, and are only for information. The charges that came out stable are +1, 0 and −1. With the Fermi level at the valence-band top, the formation energy came out at 1.72 eV at a charge of 0. A localised carrier's energy is from an orbital of the distorted cell without it, and moves with its band edge from r²SCAN to HSE06. Counted from the valence-band top, the runs put the level (+1/0) at 2.56 eV and the level (0/−1) at 2.70 eV. In mid-gap the formation energy came out at 0.83 eV.", "Cl₂ and O₂ are taken as no richer than at 1000 K and 1 bar, and all else is at 0 K. With the Fermi level less than 0.84 eV above the valence-band top its energy is below zero, so it would form until it had pushed the Fermi level back.", "Only the nearest neighbours are listed, so longer bonds may be left out. HSE06 often makes so wide a gap too narrow, by a few tenths of an eV or, in the widest, by over 2 eV, so levels may lie further from one edge or both than is given, and one just inside the true gap may be missed. The edges' error also passes into the formation energies of charged states, and of those with a shallow or localised carrier."]}, "run_times": {"this_property": ["Our DFT code, r²SCAN single point, 5 runs: from 13 s (18 atoms, 45 k-points) to 61 s (72 atoms, 1 k-point, charged cell) on 4 vCPUs, summing to 4.2 min.", "Our DFT code, HSE06 single point with band energies (18 atoms, 45 k-points, bands at 2 k-points): 80 s on 16 vCPUs (AMD EPYC).", "Our DFT code, r²SCAN single point with band energies, 2 runs (18 atoms, 96 k-points): 17 s (bands at 4 k-points) and 50 s (bands at 14 k-points) on 4 vCPUs.", "Our DFT code, r²SCAN DFPT Γ-point phonons, permittivity and Born charges with their ground state (18 atoms, 72 k-points, further k-points of its own for the field's response): 59 s on 16 vCPUs (AMD EPYC).", "pydefect, finite-size charge corrections, 19 runs: 2 to 3 s each on 4 vCPUs, summing to 48 s.", "Its runs, timed or not, include those on the perfect crystal, and any on an element, but not those behind its hull of competing phases."]}}